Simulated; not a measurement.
{"formula": "Mg8RhGa2", "space_group": "C2/m", "property": "optical response and colour of a metal", "method": {"name": "r²SCAN", "program": "dft", "known_error": "In our tests on 21 metals, its reflectance near 633 nm missed the measured one by 4 percentage points in the median, but by 19 to 28 in copper, TiN and AuAl₂, and in an earlier test by 38 in VN."}, "notes": ["The spectrum is that of independent particles, without local fields or spin–orbit coupling. The free electrons' damping isn't calculated, but taken as 0.1 eV. The transitions between bands are smeared by 0.1 eV, and their lifetimes, which would smooth peaks and dips, are left out.", "A reflectance is a flat surface's at normal incidence, and the colour is that of its mirror reflection in daylight. They and ε are means over polarisations. The film is free-standing and has that mean ε, and the sunlight is AM1.5G. The sphere is far smaller than the wavelength, and a value for a range is a mean over photon energy.", "The lowest plasmon is taken as the first energy at which ε₁ rises through zero with an ε₂ under 2, or under 5 if that zero is sharp. The strongest peak of energy loss can lie far higher. Over 8 eV ε₁ often grazes zero, so the plasmon can be many eV wide, and another zero could have counted. Its energy hasn't been tested against measurement."], "values": {"unscreened_plasma_energy_of_free_electrons_eV": 5.07, "least_unscreened_plasma_energy_over_polarisations_eV": 4.75, "polarisation_of_plasmon_and_onset": "in the direction in which the crystal conducts best", "lowest_plasmon_eV": 12.46, "interband_onset_eV": null, "reflectance_percent": {"450 nm": 70, "550 nm": 69, "633 nm": 68, "650 nm": 69}, "permittivity_at_633_nm": {"ε1": -12, "ε2": 28}, "interband_ε2": {"0.5 eV": 63, "0.75 eV": 42, "1 eV": 31, "1.25 eV": 32, "1.5 eV": 39, "2 eV": 27, "3 eV": 12, "5 eV": 2.7}, "plasmonic_quality_−ε1/ε2_at_633_nm": 0.44, "colour_CIELAB": {"L*": 86, "a*": 0, "b*": -1, "C*": 1}, "sunlight_absorbed_by_an_opaque_piece_percent": 31, "daylight_through_a_10_nm_film_percent": 16, "width_of_hyperbolic_range_eV": 0.0, "absorption_of_a_small_sphere_in_water_um2_per_um3": {"400 to 700 nm": 11, "700 to 1350 nm": 3.8}, "mean_interband_ε2_from_800_to_2500_nm": 38}, "structure": {"cell": {"a": 15.328, "b": 4.557, "c": 6.692, "beta": 113.96}, "sites": [["Mg", "4i", 0.1026, 0, 0.4281], ["Mg", "4i", 0.1589, 0, 0.9247], ["Mg", "4i", 0.3173, 0, 0.748], ["Mg", "4i", 0.48, 0, 0.2101], ["Rh", "2a", 0, 0, 0], ["Ga", "4i", 0.3188, 0, 0.3238]], "relaxed_in": "r²SCAN", "starting_structure": "a calculated one from the Alexandria database"}, "ground_state": {"method": "r²SCAN", "program": "dft", "energy_above_hull_meV_per_atom": 38, "magnetic_order": "none"}, "notes_on_the_results": {"notes": ["The free electrons' plasma energy is 5.07 eV (5.3 along a, 5.1 along b and 4.7 perpendicular to the ab plane). The plasmon is given for light polarised in the direction in which the crystal conducts best. With the transitions between bands, the lowest plasmon lies at 12.46 eV, where that polarisation's ε₁ rises through zero and ε₂, with the free electrons' part, is 0.27.", "Up to 8 eV, the mean ε₂ of the transitions between bands has a local peak of 41 at 1.6 eV. For light polarised in the direction in which the crystal conducts best, the ε₂ of the transitions between bands is already over 1 at 0.3 eV, the lowest energy that is looked at, so no onset is given. A clear window, in which it stays under 1 just above the plasmon, is looked for only where the plasmon lies under 5 eV.", "At 633 nm, depending on the polarisation, the reflectance runs from 65 to 70%, a contrast of 5 points.", "The absorption of a small sphere of it in water has no strong, clear peak between 0.5 and 5 eV, but rises to 140 μm² per μm³ by 5 eV. The sphere's plasmon needs ε₁ near −3.5 and a small ε₂.", "From 1.18 eV to 1.59 eV, ε₁ is negative for one polarisation and positive for another. But to count as hyperbolic it has to be larger in size than ε₂ in both, and no such range is 0.05 eV wide. Within that stretch it comes nearest at 1.49 eV, where ε is −10 + 38i at 19° from a and 12 + 45i along b."]}, "run_times": {"this_property": ["r²SCAN single point with independent-particle optics (11 atoms, 320 k-points, 80-point k-mesh for the optics, 130 bands, k·p interpolation between the k-points): 28 s on 16 vCPUs (AMD EPYC)."]}}